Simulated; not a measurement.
{"formula": "YBi15O24", "space_group": "Pm", "property": "refractive index and optical absorption", "method": {"name": "r²SCAN by independent particles, moved to HSE06's gap, without excitons, local fields, phonons or spin–orbit coupling", "program": "dft", "known_error": "In our tests on 54 crystals with direct gaps over 1.2 eV, it missed the refractive index measured below the gap by 3% on average, while Abbe numbers were about a quarter too high, and absorption near the edge was often only half the measured."}, "notes": ["If p, d or f levels of Bi form a band edge, spin–orbit coupling mixes them, which can brighten a weak or forbidden transition, though not one that parity forbids, and can shrink the spread between polarisations.", "But for a few atoms, the crystal's cell is nearly 2 copies of a smaller one. The smaller cell's bands and phonon branches are folded into this one's zone, so a gap may be direct, or a state or mode lie at Γ, only by that folding.", "The onsets share the error of HSE06's gap. In our tests on 150 semiconductors to which it gave 1 to 4 eV, HSE06 missed the measured gap by 0.3 eV on average, and was up to about 1 eV too narrow in ionic ones.", "The remaining notes are on the crystal's structure and ground state.", "The gap in r²SCAN is typically 20 to 30% too narrow, by our tests.", "With spin–orbit coupling a gap in r²SCAN is usually too narrow, so it needn't be nearer the real one than the gap without."], "caution": "Some of these results are doubtful; see the notes after them.", "values": {"refractive_index_at_long_wavelengths": 2.34, "electronic_permittivity": 5.48, "refractive_index_at_589_nm": 2.46, "refractive_index_at_589_nm_by_polarisation": {"at 9° from a": 2.44, "along b": 2.47, "nearly perpendicular to the ab plane": 2.47}, "birefringence_at_long_wavelengths": 0.02, "birefringence_at_589_nm": 0.028, "abbe_number": 14, "onset_of_direct_absorption_at_1_per_μm_eV": 2.97, "onset_above_band_gap_eV": 0.41, "onset_of_direct_absorption_at_10_per_μm_eV": 3.89, "direct_absorption_at_589_nm_per_μm": 0, "efficiency_of_an_ideal_solar_cell_0.5_μm_thick_by_direct_absorption_percent": 4.7}, "structure": {"cell": {"a": 7.856, "b": 7.679, "c": 11.31, "beta": 91.13}, "sites": [["Y", "1a", -0.0014, 0, -0.0043], ["Bi", "1a", 0.0303, 0, 0.5055], ["Bi", "1a", 0.5288, 0, 0.0175], ["Bi", "1a", 0.5477, 0, 0.5073], ["Bi", "1b", 0.0481, 0.5, 0.5064], ["Bi", "1b", 0.0587, 0.5, 0.0184], ["Bi", "1b", 0.5334, 0.5, 0.5184], ["Bi", "1b", 0.5373, 0.5, 0.0153], ["Bi", "2c", 0.2705, 0.2498, 0.26], ["Bi", "2c", 0.2916, 0.252, 0.7618], ["Bi", "2c", 0.7745, 0.2451, 0.2566], ["Bi", "2c", 0.7902, 0.2476, 0.7599], ["O", "1a", 0.7703, 0, 0.0922], ["O", "1a", 0.7851, 0, 0.3375], ["O", "1a", 0.7918, 0, 0.588], ["O", "1a", 0.7922, 0, 0.8369], ["O", "1b", 0.2723, 0.5, 0.1852], ["O", "1b", 0.2927, 0.5, 0.4349], ["O", "1b", 0.2898, 0.5, 0.6863], ["O", "1b", 0.2943, 0.5, 0.9343], ["O", "2c", 0, 0.2768, 0.8866], ["O", "2c", 0.0953, 0.2031, 0.6308], ["O", "2c", 0.1033, 0.2015, 0.117], ["O", "2c", 0.4882, 0.2039, 0.1438], ["O", "2c", 0.4937, 0.1999, 0.6388], ["O", "2c", 0.602, 0.2973, 0.3948], ["O", "2c", 0.5997, 0.2996, 0.8903], ["O", "2c", 0.9969, 0.3002, 0.3742]], "relaxed_in": "r²SCAN", "starting_structure": "a calculated one from the Materials Project"}, "ground_state": {"method": "r²SCAN", "program": "dft", "energy_above_hull_meV_per_atom": 34, "magnetic_order": "none"}, "notes_on_the_results": {"notes": ["Every transition is moved up by 0.54 eV, which makes the least direct gap 2.76 eV, as in HSE06. The band gap in HSE06 is 2.56 eV, and without phonons nothing is absorbed between the two.", "The transition across r²SCAN's least direct gap, at Γ, is weak: its Kane energy 2|p|²/m is 0.53 eV, as a mean over polarisations. That is summed over the 2 transitions within about 0.03 eV of the lowest. The first transition at that point whose mean Kane energy is 1 eV or more lies 0.51 eV higher.", "Some polarisation reaches 1 per μm at 2.84 eV, and at 3.23 eV all of them do, a spread of 0.38 eV. The first polarisation lies along b and the last at 35° from a, 90° apart.", "Up to 10 eV, the mean ε₂, smoothed, has peaks of 8.2 at 5.6 eV and 7.0 at 6.8 eV.", "Sunlight (AM1.5G) offers 5.5 mA/cm² above the band gap of 2.56 eV, of which a film 500 nm thick on a mirror, with no reflection at its front, absorbs 2.3 by direct transitions. With only the radiative loss of a perfect absorber with that gap, a film's efficiency would be 4.7%.", "Spin–orbit coupling, which is left out, narrows the band gap by 0.12 eV, and may move the onsets by as much.", "The remaining notes are on the crystal's structure and ground state.", "The ground state's band edges weren't searched for again with spin–orbit coupling, so its gap with that may be too wide."]}, "run_times": {"this_property": ["HSE06 single point with band energies (40 atoms, 18 k-points, bands at 6 k-points): 55 s on 32 vCPUs (AMD EPYC).", "r²SCAN single point with independent-particle optics, 2 runs (40 atoms, 24 k-points): 47 s (1 k-point for the optics, 65 empty bands) and 22 min (142 empty bands) on 16 vCPUs (AMD EPYC).", "Together these used 6.5 vCPU-hours."]}}